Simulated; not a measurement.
{"material": "amorphous SiO₂/largely crystalline HfO₂ with an oxide layer of 50% Ge and 50% Li, at 3.6×10¹⁴ cations/cm²", "family": "thinner and thicker dipole layers between amorphous silica and largely crystalline hafnia", "design": {"dopant": "Li", "codopant": "Ge", "share": 50, "cations": 4}, "added_cations_1e14_per_cm2": {"Ge": 1.81, "Li": 1.81}, "method": "Learned potentials made this structure. NEP89 quenched the two films, and PET-MAD relaxed them, and then, with every mass set to 25 u, melted the middle of the stack at 5000 K, held it at 3200 K for 4.5 ps, cooled it to 1400 K in 9 ps and then to 100 K, and relaxed it. r²SCAN at 500 eV (PAW, Γ point, dipole correction) then relaxed it for up to 12 steps, towards 0.12 eV/Å. Atoms tagged 0 stayed where the potentials put them, and those tagged 2 moved as one body. The undoped stacks' and crystalline oxides' values were calculated beforehand in the DFT code, with the same PAW files. A threshold shift is the vacuum step of a blank, which is the same stack with a layer of HfO₂, less this stack's. The blank's layer has as many cations as this one. What HSE06 adds to the blank is taken from a blank with eight. No cell was tested for whether bonds still join the silica to the hafnia.", "check_against_measurements": "At this dose the method failed its check. With La, Al and Y, mean shifts from the blank were 0.165 V off, where predicting no shift gives 0.166, though the three came out in the measured order. From the stack with no layer, which wasn't the check's zero, they were 0.05 V off. The measured values were interpolated or scaled from other doses, and the other elements and quantities are unchecked at this one. No measured shift was compared for Ge. No measured shift was compared for Li.", "limits": "There is no silicon channel, gate metal or fixed charge, and the layer was put at the interface by hand. The potentials have no explicit long-range electrostatics. PET-MAD's energies favour large dipoles more than r²SCAN's do, so it probably exaggerates differences between layers. The slab's free faces can set its gap. The melt's height is fixed by an assumed volume for each oxide, which the added thickness mostly repeats.", "note": "This is one small glass. Its step scatters from glass to glass by 0.6 to 1.2 V, depending on the layer, so only the mean of many is a prediction. A state's shares are as the DFT code divides it among the atoms, and another division would give other shares.", "zero_of_the_shifts": "The blank only adds HfO₂ to HfO₂, which should shift nothing, yet its vacuum step lies 0.21 ± 0.05 V from that of the stack with no layer, for an unknown cause. So the zero of these shifts is unsure by about that much, and those from the blank were mostly more negative than the measured ones.", "threshold_shift_of_all_cells_V": {"mean": -0.476, "standard_error": 0.076, "cells": 126, "mean_from_the_stack_with_no_layer": -0.257}, "r2SCAN": {"vacuum_step_hafnia_less_silica_eV": -2.046, "slab_gap_eV": 4.025, "highest_filled_state_shares": {"O": 0.96, "Si": 0.02, "Hf": 0.02, "Ge": 0.0, "Li": 0.0}, "lowest_empty_state_shares": {"O": 0.41, "Si": 0.0, "Hf": 0.58, "Ge": 0.0, "Li": 0.0}, "threshold_shift_V": 1.387, "largest_force_left_eV_per_angstrom": 0.12, "dopants": {"Ge": {"effective_coordination_number": 4.41, "oxygen_bond_angstrom": 1.787, "share_of_its_oxygens_on_Si": 0.89, "share_of_its_oxygens_on_Hf": 0.33}, "Li": {"effective_coordination_number": 3.89, "oxygen_bond_angstrom": 2.102, "share_of_its_oxygens_on_Si": 0.44, "share_of_its_oxygens_on_Hf": 0.78}}, "Si_O_Si_bridges": 39, "oxygens_on_one_Si": 18, "O_O_bonds": 0}, "structure_from_the_learned_potentials": {"cell_angstrom": [10.5, 10.5, 27.0], "elements": "O O Si O O Si O O O O Si Si O Si O O Si Si Si O Si O O O Si Si O O O O Si Si O O O O Si O O O O O Si O Si Si O Si O O O O Si O O O O O O O O Si O Si Si Si O O Si O O O O O Hf O O O O O O Hf Hf Hf Hf O Hf Hf O O O O O O O Hf O Hf O O O O O O Hf O Hf Hf O O Hf O Hf O O O O O Hf Hf Hf O O Hf O O O Hf O O O Hf Hf O O Hf O O O O Hf Hf O O O O O O Ge Li Ge Li O", "tags": "100111001101111001110010100101000110100000010100001100010110011111110101211221212111122111112222212112211222112221221111111122221112212212112222111111111", "positions_angstrom": [[0.3, 5.252, 11.757], [4.109, 6.675, 7.297], [1.584, 4.051, 7.82], [6.796, 8.097, 12.931], [4.502, 6.836, 10.252], [1.269, 4.295, 10.877], [2.352, 7.379, 5.544], [8.678, 5.124, 7.437], [6.444, 2.101, 11.608], [8.862, 3.238, 9.563], [1.629, 8.667, 6.264], [7.887, 7.162, 12.187], [9.157, 8.212, 11.839], [1.384, 9.086, 9.347], [7.756, 0.158, 12.698], [1.655, 8.47, 7.891], [7.398, 9.168, 8.353], [3.755, 8.202, 10.607], [7.525, 1.783, 12.769], [4.182, 1.364, 10.408], [3.836, 0.393, 6.122], [2.869, 3.189, 7.352], [2.127, 8.072, 10.39], [0.127, 3.354, 7.656], [4.048, 4.356, 12.322], [7.943, 5.652, 6.073], [7.91, 9.407, 5.253], [2.031, 0.09, 9.428], [6.96, 10.434, 7.433], [10.333, 9.106, 9.654], [5.672, 6.67, 7.717], [6.789, 10.482, 5.812], [5.194, 10.15, 5.572], [4.292, 9.374, 9.613], [3.952, 8.614, 12.105], [5.534, 3.272, 6.478], [5.397, 5.694, 17.056], [0.074, 8.82, 5.776], [6.182, 8.06, 8.413], [6.534, 6.389, 6.386], [7.602, 4.289, 5.201], [2.514, 9.981, 5.87], [3.943, 3.288, 6.123], [5.346, 4.705, 11.384], [9.007, 8.393, 5.979], [6.77, 1.235, 15.678], [3.984, 0.674, 7.728], [2.973, 6.073, 6.291], [8.116, 2.613, 7.104], [3.692, 1.853, 5.368], [0.582, 2.817, 10.957], [1.524, 4.6, 9.331], [9.042, 3.619, 7.952], [3.614, 4.779, 5.469], [7.008, 1.477, 5.168], [4.209, 2.777, 12.741], [8.846, 6.849, 5.426], [2.749, 4.353, 11.418], [8.806, 2.768, 12.317], [8.65, 8.45, 7.577], [5.913, 5.393, 8.685], [3.642, 0.313, 9.274], [0.615, 6.003, 14.362], [9.544, 2.41, 10.802], [4.912, 1.618, 11.839], [5.779, 5.84, 10.308], [8.473, 5.965, 13.077], [7.149, 6.543, 10.848], [7.038, 2.917, 5.938], [7.607, 9.585, 9.882], [1.665, 5.462, 7.042], [9.459, 0.823, 10.77], [0.572, 6.049, 21.826], [9.768, 2.544, 18.202], [1.4, 1.534, 14.663], [8.212, 7.791, 19.817], [5.492, 0.795, 20.012], [9.178, 5.904, 18.042], [8.257, 2.539, 21.771], [2.172, 7.933, 14.02], [0.567, 2.55, 21.831], [5.358, 9.035, 16.483], [8.371, 3.896, 17.429], [8.164, 8.003, 17.676], [2.721, 6.267, 14.955], [0.565, 9.552, 21.832], [6.965, 4.29, 21.399], [2.374, 8.361, 17.845], [9.47, 9.573, 18.172], [5.008, 8.994, 14.52], [4.153, 9.613, 18.082], [4.269, 5.876, 18.257], [8.213, 4.288, 19.813], [8.257, 9.536, 21.777], [5.492, 4.295, 20.009], [1.714, 7.801, 21.403], [0.242, 0.797, 20.015], [3.414, 0.989, 17.319], [2.962, 7.806, 19.816], [1.733, 0.355, 13.137], [0.806, 3.226, 13.908], [8.212, 0.787, 19.819], [5.492, 7.798, 20.011], [4.236, 2.635, 18.183], [3.168, 9.579, 13.643], [0.24, 7.8, 20.016], [4.377, 2.546, 20.298], [6.963, 7.791, 21.402], [2.997, 0.362, 15.406], [7.005, 2.125, 14.29], [1.712, 0.8, 21.406], [8.262, 6.035, 21.772], [9.628, 2.544, 20.3], [1.713, 5.306, 16.571], [5.816, 2.543, 21.826], [3.008, 9.552, 21.776], [3.755, 5.375, 13.53], [3.525, 7.744, 16.341], [2.987, 4.174, 17.592], [10.239, 6.241, 16.233], [9.94, 4.6, 13.511], [10.346, 0.822, 15.619], [0.767, 7.61, 17.237], [10.4, 0.717, 17.532], [2.963, 4.298, 19.813], [3.013, 6.05, 21.767], [3.01, 2.553, 21.774], [9.63, 6.044, 20.3], [6.555, 4.628, 17.329], [5.321, 0.864, 16.387], [2.033, 2.444, 16.808], [9.626, 9.547, 20.303], [6.961, 0.79, 21.403], [7.633, 1.951, 16.843], [5.819, 6.044, 21.823], [4.38, 6.047, 20.294], [4.266, 4.984, 16.077], [0.242, 4.295, 20.015], [9.224, 4.46, 15.702], [6.169, 7.128, 16.828], [1.717, 4.298, 21.401], [4.375, 9.547, 20.301], [5.815, 9.543, 21.829], [2.963, 0.804, 19.819], [7.074, 10.173, 15.178], [5.019, 0.316, 12.845], [1.678, 10.271, 17.72], [6.852, 9.446, 17.737], [9.101, 9.62, 10.762], [6.966, 0.724, 18.362], [6.404, 9.682, 13.519], [0.755, 7.192, 12.609], [8.894, 7.634, 15.927]]}, "structure_after_r2SCAN": {"cell_angstrom": [10.5, 10.5, 27.0], "elements": "O O Si O O Si O O O O Si Si O Si O O Si Si Si O Si O O O Si Si O O O O Si Si O O O O Si O O O O O Si O Si Si O Si O O O O Si O O O O O O O O Si O Si Si Si O O Si O O O O O Hf O O O O O O Hf Hf Hf Hf O Hf Hf O O O O O O O Hf O Hf O O O O O O Hf O Hf Hf O O Hf O Hf O O O O O Hf Hf Hf O O Hf O O O Hf O O O Hf Hf O O Hf O O O O Hf Hf O O O O O O Ge Li Ge Li O", "tags": "100111001101111001110010100101000110100000010100001100010110011111110101211221212111122111112222212112211222112221221111111122221112212212112222111111111", "positions_angstrom": [[0.482, 5.248, 11.743], [4.109, 6.675, 7.297], [1.584, 4.051, 7.82], [6.912, 8.06, 12.898], [4.526, 6.804, 10.266], [1.382, 4.249, 10.848], [2.352, 7.379, 5.544], [8.678, 5.124, 7.437], [6.566, 2.083, 11.559], [8.875, 3.283, 9.564], [1.629, 8.667, 6.264], [7.992, 7.136, 12.125], [9.24, 8.2, 11.784], [1.417, 9.091, 9.35], [7.906, 0.136, 12.633], [1.655, 8.47, 7.891], [7.398, 9.168, 8.353], [3.801, 8.19, 10.587], [7.658, 1.765, 12.706], [4.272, 1.333, 10.407], [3.836, 0.393, 6.122], [2.869, 3.189, 7.352], [2.163, 8.083, 10.407], [0.127, 3.354, 7.656], [4.143, 4.308, 12.275], [7.943, 5.652, 6.073], [7.91, 9.407, 5.253], [2.075, 0.09, 9.453], [6.96, 10.434, 7.433], [10.366, 9.136, 9.647], [5.672, 6.67, 7.717], [6.789, 10.482, 5.812], [5.194, 10.15, 5.572], [4.318, 9.35, 9.574], [4.082, 8.618, 12.068], [5.534, 3.272, 6.478], [5.627, 5.707, 16.929], [0.074, 8.82, 5.776], [6.182, 8.06, 8.413], [6.534, 6.389, 6.386], [7.602, 4.289, 5.201], [2.514, 9.981, 5.87], [3.943, 3.288, 6.123], [5.447, 4.687, 11.371], [9.007, 8.393, 5.979], [6.98, 1.212, 15.618], [3.984, 0.674, 7.728], [2.973, 6.073, 6.291], [8.116, 2.613, 7.104], [3.692, 1.853, 5.368], [0.646, 2.798, 10.885], [1.573, 4.626, 9.316], [9.042, 3.619, 7.952], [3.614, 4.779, 5.469], [7.008, 1.477, 5.168], [4.374, 2.756, 12.764], [8.846, 6.849, 5.426], [2.881, 4.161, 11.332], [8.92, 2.771, 12.284], [8.65, 8.45, 7.577], [5.913, 5.393, 8.685], [3.683, 0.302, 9.274], [0.769, 6.008, 14.313], [9.602, 2.426, 10.748], [5.036, 1.6, 11.815], [5.831, 5.84, 10.296], [8.602, 5.934, 12.993], [7.216, 6.539, 10.8], [7.038, 2.917, 5.938], [7.624, 9.571, 9.884], [1.665, 5.462, 7.042], [9.468, 0.849, 10.667], [0.778, 6.074, 21.734], [10.013, 2.587, 18.108], [1.66, 1.613, 14.594], [8.419, 7.815, 19.725], [5.698, 0.82, 19.92], [9.381, 5.918, 17.967], [8.463, 2.563, 21.68], [2.292, 7.973, 13.982], [0.773, 2.574, 21.739], [5.504, 9.045, 16.422], [8.594, 3.915, 17.342], [8.316, 8.017, 17.597], [2.857, 6.32, 14.885], [0.771, 9.576, 21.74], [7.171, 4.314, 21.307], [2.518, 8.455, 17.771], [9.63, 9.568, 18.08], [5.168, 8.98, 14.468], [4.318, 9.66, 18.02], [4.545, 5.864, 18.164], [8.419, 4.312, 19.722], [8.463, 9.56, 21.686], [5.698, 4.319, 19.917], [1.921, 7.825, 21.311], [0.448, 0.822, 19.923], [3.608, 1.036, 17.231], [3.169, 7.831, 19.724], [2.006, 0.45, 13.061], [0.958, 3.237, 13.804], [8.419, 0.811, 19.727], [5.698, 7.822, 19.919], [4.433, 2.67, 18.115], [3.33, 9.596, 13.602], [0.446, 7.824, 19.924], [4.583, 2.57, 20.206], [7.169, 7.815, 21.31], [3.202, 0.297, 15.378], [7.165, 2.103, 14.237], [1.919, 0.824, 21.314], [8.468, 6.059, 21.68], [9.834, 2.569, 20.208], [1.907, 5.374, 16.55], [6.022, 2.568, 21.734], [3.214, 9.576, 21.684], [3.775, 5.36, 13.432], [3.686, 7.782, 16.315], [3.236, 4.23, 17.471], [10.418, 6.289, 16.163], [10.079, 4.601, 13.473], [10.602, 0.871, 15.519], [0.946, 7.694, 17.098], [10.498, 0.727, 17.416], [3.17, 4.322, 19.721], [3.219, 6.074, 21.675], [3.216, 2.577, 21.683], [9.836, 6.068, 20.208], [6.775, 4.622, 17.178], [5.535, 0.901, 16.347], [2.389, 2.555, 16.537], [9.832, 9.571, 20.212], [7.168, 0.814, 21.311], [7.91, 1.89, 16.767], [6.026, 6.068, 21.731], [4.586, 6.071, 20.202], [4.478, 5.04, 15.95], [0.448, 4.319, 19.923], [9.412, 4.47, 15.63], [6.369, 7.147, 16.718], [1.924, 4.322, 21.309], [4.582, 9.572, 20.21], [6.021, 9.567, 21.738], [3.169, 0.828, 19.728], [7.251, 10.149, 15.119], [5.189, 0.301, 12.815], [1.819, 10.379, 17.648], [6.998, 9.448, 17.687], [9.125, 9.642, 10.749], [7.118, 0.725, 18.294], [6.554, 9.656, 13.462], [0.873, 7.201, 12.483], [9.053, 7.65, 15.853]]}, "run_times": ["melt and quench of 2 cells with the learned potential PET-MAD, 64 runs (153 atoms): 1,897 to 5,195 s each on 4 vCPUs (AMD EPYC, Intel Xeon).", "r²SCAN relaxation, 127 runs (153 atoms): 91 to 842 s each on 16 vCPUs (AMD EPYC, Intel Xeon).", "HSE06 single point, 4 runs (153 atoms): 380 to 517 s each on 16 vCPUs (AMD EPYC)."]}